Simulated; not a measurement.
{"formula": "K3Ho2TmSe6", "space_group": "C2/m", "property": "refractive index and optical absorption", "method": {"name": "r²SCAN+rVV10 by independent particles, moved to HSE06's gap, without excitons, local fields, phonons or spin–orbit coupling", "program": "our DFT code", "known_error": "We have no test with 4f electrons held in the core, and in our tests on 54 other crystals with direct gaps over 1.2 eV, it missed the refractive index measured below the gap by 3% on average."}, "notes": ["The 4f electrons of Ho and Tm are held in the core, so every transition from or to them is missing, and the real crystal can absorb light below these onsets.", "The onsets share the error of HSE06's gap. In our tests on six semiconductors with 4f electrons in the core, HSE06's gap was narrower than the measured one, mostly an edge of absorption, by 0.35 eV on average and by up to 0.6.", "Coordinates of k are in the reciprocal axes of the conventional cell.", "The remaining notes are on the crystal's structure and ground state.", "Ho and Tm are calculated as trivalent, with their 4f electrons held in the core, so those moments and levels are left out. Their PAW files are pslibrary's, regenerated with an added f projector that was set by agreement with VASP.", "Tm's empty 4f level may really lie below the conduction band, and narrow the gap.", "The gap in r²SCAN+rVV10 is usually too narrow, unless a real 4f level lies inside it."], "values": {"refractive_index_at_long_wavelengths": 2.27, "electronic_permittivity": 5.17, "refractive_index_at_589_nm": 2.41, "refractive_index_at_589_nm_by_polarisation": {"perpendicular to the ab plane": 2.3, "along a": 2.46, "along b": 2.46}, "birefringence_at_long_wavelengths": 0.12, "birefringence_at_589_nm": 0.164, "abbe_number": 12, "onset_of_direct_absorption_at_1_per_μm_eV": 3.62, "onset_above_band_gap_eV": 0.88, "onset_of_direct_absorption_at_10_per_μm_eV": 3.71, "direct_absorption_at_589_nm_per_μm": 0, "efficiency_of_an_ideal_solar_cell_0.5_μm_thick_by_direct_absorption_percent": 0.6}, "structure": {"cell": {"a": 7.163, "b": 12.406, "c": 7.917, "beta": 107.56}, "sites": [["K", "2a", 0, 0, 0], ["K", "4g", 0, 0.3328, 0], ["Ho", "4h", 0, 0.1666, 0.5], ["Tm", "2d", 0, 0.5, 0.5], ["Se", "4i", 0.2375, 0, 0.7062], ["Se", "8j", 0.2343, 0.3344, 0.7059]], "relaxed_in": "r²SCAN+rVV10", "starting_structure": "a calculated one from the Alexandria database"}, "ground_state": {"method": "r²SCAN+rVV10", "program": "our DFT code", "energy_above_hull_meV_per_atom": 0, "magnetic_order_without_4f_moments": "none"}, "notes_on_the_results": {"notes": ["Every transition is moved up by 0.51 eV, which makes the least direct gap 3.31 eV, as in HSE06. The band gap in HSE06 is 2.74 eV, and without phonons nothing is absorbed between the two.", "The transition across r²SCAN+rVV10's least direct gap, at a point near k = (0, 0.85, 0), is forbidden or nearly so: its Kane energy 2|p|²/m is under 0.01 eV. The first transition at that point whose mean Kane energy is 1 eV or more lies 0.51 eV higher.", "Direct absorption that is under 1 per μm, but can still matter in a thick piece, begins at the least direct gap of 3.31 eV.", "The polarisations' onsets lie close together: their spread, from where one reaches 1 per μm to where all do, is 0.07 eV.", "Up to 10 eV, the mean ε₂, smoothed by 0.1 eV, has peaks of 9.6 at 4.2 eV, 8.4 at 6.7 eV and 8.0 at 7.7 eV.", "Sunlight (AM1.5G) offers 3.7 mA/cm² above the band gap of 2.74 eV, of which a film 500 nm thick on a mirror, with no reflection at its front, absorbs 0.3 by direct transitions. With only the radiative loss of a perfect absorber with that gap, a film's efficiency would be 0.6%. With so indirect a gap a real film also absorbs with a phonon's help, as silicon does, and could be far more efficient."]}, "run_times": {"this_property": ["Our DFT code, HSE06 single point with band energies (12 atoms, 30 k-points, bands at 6 k-points): 5.2 min on 16 vCPUs (Intel Xeon).", "Our DFT code, r²SCAN+rVV10 single point with independent-particle optics (12 atoms, 60 k-points, 30-point k-mesh for the optics, 153 bands, k·p interpolation between the k-points): 3.6 min on 4 vCPUs (Intel Xeon).", "Our DFT code, r²SCAN+rVV10 single point with independent-particle optics (12 atoms, 60 k-points, 1 k-point for the optics, 41 empty bands): 71 s on 4 vCPUs (Intel Xeon).", "Together these used 1.7 vCPU-hours."]}}